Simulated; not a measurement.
{"formula": "Ca2Ag2Al3", "space_group": "C2/m", "property": "electric field gradients and quadrupole couplings", "method": {"name": "r²SCAN", "program": "dft", "known_error": "In our tests on 74 crystals, 83 quadrupole couplings of various elements lay typically 10% from the measured ones, and within 25% four times in five, though small ones can be far off."}, "notes": ["The gradients are for atoms at rest. Vzz is the tensor's principal value of largest size. A coupling is the size of eQVzz/h, for the isotope's tabulated quadrupole moment Q (Stone, IAEA, INDC(NDS)-0833, 2021). A site's number counts its element's sites in the structure's order."], "caution": "Some of these results are doubtful; see the notes after them.", "values": {"sites": {"Ca": {"Vzz_1e21_V_per_m2": -1.39, "asymmetry": 0.69, "isotope": "43Ca", "quadrupole_coupling_size_MHz": 1.37, "highest_NQR_line_MHz": 0.279}, "Ag": {"Vzz_1e21_V_per_m2": 5.81, "asymmetry": 0.71}, "Al1": {"Vzz_1e21_V_per_m2": 0.32, "asymmetry": 0.19, "Vzz_axis": "at 54° to its shortest bond (to Al)", "isotope": "27Al", "quadrupole_coupling_size_MHz": 1.12, "highest_NQR_line_MHz": 0.334}, "Al2": {"Vzz_1e21_V_per_m2": 1.57, "asymmetry": 0.26, "Vzz_axis": "at 45° to its shortest bond (to Ag)", "isotope": "27Al", "quadrupole_coupling_size_MHz": 5.55, "highest_NQR_line_MHz": 1.64}}}, "structure": {"cell": {"a": 10.608, "b": 4.468, "c": 7.054, "beta": 116.69}, "sites": [["Ca", "4i", 0.3487, 0, 0.2257], ["Ag", "4i", 0.368, 0, 0.7743], ["Al", "2a", 0, 0, 0], ["Al", "4i", 0.112, 0, 0.4321]], "relaxed_in": "r²SCAN", "starting_structure": "a calculated one from the Alexandria database"}, "ground_state": {"method": "r²SCAN", "program": "dft", "energy_above_hull_meV_per_atom": 50, "magnetic_order": "none"}, "notes_on_the_results": {"notes": ["At Al1, a coarser mesh of k-points changes the gradient by 8%.", "By Löwdin's projections, Al1's p orbital along the axis of Vzz holds 0.95 electrons, and the two across it 0.93 each on average; Al2's p orbital along the axis of Vzz holds 0.73 electrons, and the two across it 0.87 each on average. These counts move charge from anions to cations, so they compare only between sites with like neighbours, and to about 0.03 electron. In our tests an imbalance of under 0.2 electron followed the gradient poorly.", "At Ca and Ag, a coarser mesh of k-points may change the gradient by up to a quarter, or by 0.04 × 10²¹ V/m² where it is small."]}, "run_times": {"this_property": ["r²SCAN single point with electric field gradients, 2 runs (7 atoms): 10 s (1,323 k-points) and 18 s (2,800 k-points) on 16 vCPUs (AMD EPYC).", "r²SCAN single point (7 atoms, 672 k-points): 10 s on 16 vCPUs (AMD EPYC).", "Together these used 10 vCPU-minutes."]}}